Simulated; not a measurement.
{"formula": "MnNiRh2", "space_group": "P4/mmm", "property": "relaxed structure and formation energy", "method": {"name": "r²SCAN", "program": "dft", "known_error": "On magnetic metals in our tests, it missed measured formation enthalpies by 0.08 eV per atom and volumes by 2% on average. Its competing phases and elements may have used any of our builds. Put on one zero, their energies agreed within 0.13 meV per atom in nine of ten, but about one magnetic run in fifty ended in another state."}, "notes": ["A learned potential took the relaxation's first steps, and DFT finished it. No distortion of lower symmetry was looked for, except any that an order of spins or orbitals brings, so the crystal may be unstable against one.", "The hull is built from a list of measured and predicted phases of these elements, in the same method. Most of those were relaxed by a learned potential and then loosely by DFT, which in a few left the potential's cell as it was.", "In our tests the cohesive energies of 22 transition metals missed by 0.4 eV per atom on average, and a compound carries its elements' errors in proportion.", "The states at the Fermi level are averaged over about 0.1 eV.", "The formation energy is relative to antiferromagnetic δ-Mn (lower in r²SCAN than its usual form), ferromagnetic fcc Ni and fcc Rh.", "Our list of phases has no other structure of this formula, so none was compared.", "r²SCAN can give a metal moments that are too large, or that the real one lacks, and can choose the wrong order."], "caution": "Some of these results are doubtful; see the notes after them.", "values": {"formation_energy_eV_per_atom": -0.177, "energy_above_hull_meV_per_atom": 41, "cohesive_energy_eV_per_atom": 4.87, "band_gap_eV": 0.0, "states_at_fermi_level_per_eV_per_atom": 0.9, "unenhanced_sommerfeld_coefficient_mJ_per_K2_per_mol_of_atoms": 2.13, "density_g_per_cm3": 10.28, "volume_Å3_per_atom": 12.9, "magnetic_order": "antiferromagnetic", "kind_of_order_is_decided_in_this_method": true, "net_moment_μB_per_formula_unit": 0.0, "dimensions_of_bonding": 3, "is_polar": false, "nearest_neighbours_Å": {"Mn–Rh": 2.61, "Ni–Rh": 2.61}, "neighbours": {"Mn": "8 Rh at 2.61 Å and 4 Ni at 2.69 Å [cuboctahedron]", "Ni": "8 Rh at 2.61 Å and 4 Mn at 2.69 Å [cuboctahedron]", "Rh": "4 Mn at 2.61 Å, 4 Ni at 2.61 Å and 4 Rh at 2.69 Å [cuboctahedron]"}, "shortest_distances_of_other_pairs_Å": {"Mn–Mn": 3.56, "Ni–Ni": 3.56}, "lowest_mixture_of_other_formulas": [{"formula": "MnRh7", "space_group": "Fm-3m", "share_of_atoms": 0.444, "formation_energy_eV_per_atom": -0.129, "structure_is_by_analogy": true}, {"formula": "MnNi3", "space_group": "Pm-3m", "share_of_atoms": 0.333, "formation_energy_eV_per_atom": -0.203, "structure_is_from": "the Materials Project"}, {"formula": "MnRh", "space_group": "Pm-3m", "share_of_atoms": 0.222, "formation_energy_eV_per_atom": -0.42, "structure_is_from": "the Materials Project"}], "energy_above_that_mixture_meV_per_atom": 41}, "structure": {"cell": {"a": 3.807, "c": 3.559}, "sites": [["Mn", "1a", 0, 0, 0], ["Ni", "1c", 0.5, 0.5, 0], ["Rh", "2e", 0, 0.5, 0.5]], "relaxed_in": "r²SCAN", "before_relaxation": {"source": "a calculated one from the Alexandria database", "space_group": "P4/mmm", "cell": {"a": 3.813, "c": 3.593}, "sites": [["Mn", "1a", 0, 0, 0], ["Ni", "1c", 0.5, 0.5, 0], ["Rh", "2e", 0, 0.5, 0.5]]}}, "notes_on_the_results": {"notes": ["In its magnetic order, a distortion strains the crystal by up to 0.3%, which is averaged out in the structure that is given."]}, "run_times": {"relaxation_and_ground_state": ["The learned potential PET-OMat, first guess at the structure, which DFT may not use (4 atoms): 10 s on 4 vCPUs (AMD EPYC).", "r²SCAN single point, 8 runs (spin-polarised): from 9 s (4 atoms, 864 k-points, light settings) to 21 s (8 atoms, 432 k-points, light settings) on 4 vCPUs (AMD EPYC), summing to 2.0 min.", "r²SCAN single point (8 atoms, 880 k-points, spin-polarised): 14 s on 16 vCPUs (AMD EPYC).", "r²SCAN relaxation (4 atoms, 686 k-points, spin-polarised, 5 steps): 17 s on 4 vCPUs (AMD EPYC).", "r²SCAN relaxation, 3 runs (spin-polarised): from 16 s (8 atoms, 392 k-points, 6 steps) to 21 s (4 atoms, 4,056 k-points, 6 steps) on 16 vCPUs (AMD EPYC), summing to 57 s.", "r²SCAN single point with band energies (8 atoms, 880 k-points, bands at 342 k-points, spin-polarised): 22 s on 16 vCPUs (AMD EPYC).", "Together these used 34 vCPU-minutes."]}}